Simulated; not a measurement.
{"formula": "K3AgHg2F9", "space_group": "P-3m1", "property": "magnetic ground state among collinear orders", "method": {"name": "r²SCAN", "program": "dft", "known_error": "On oxides and halides that come out as metals without a U in our tests, it told rightly whether a magnet has a net moment or is an antiferromagnet in 25 of 44, and gave moments to 32 of 38 that have no magnetic order. Its competing phases and elements may have used any of our builds. Put on one zero, their energies agreed within 0.13 meV per atom in nine of ten, but about one magnetic run in fifty ended in another state."}, "notes": ["The moments are spins alone, and a site's is that within a sphere whose radius is about 0.4 of its atom's shortest bond.", "A label such as F2 counts that element's sites, in the structure's order.", "The values with spin–orbit coupling rest on a further run, with no atom moved and the spins started along c. All the others leave it out.", "Without a U, r²SCAN can turn an insulating oxide or halide with moments into a metal.", "r²SCAN can give a metal moments that are too large, or that the real one lacks, and can choose the wrong order."], "caution": "Some of these results are doubtful; see the notes after them.", "structure": {"cell": {"a": 6.268, "c": 7.799}, "sites": [["K", "1a", 0, 0, 0], ["K", "2d", "1/3", "2/3", 0.3536], ["Ag", "1b", 0, 0, 0.5], ["Hg", "2d", "1/3", "2/3", 0.8291], ["F", "3e", 0.5, 0, 0], ["F", "6i", 0.1669, 0.8331, 0.658]], "relaxed_in": "r²SCAN", "starting_structure": "a calculated one from the Alexandria database"}, "values": {"magnetic_order": "antiferromagnetic", "kind_of_order_is_decided_in_this_method": false, "net_moment_μB_per_formula_unit": 0.0, "site_moments_μB": {"Ag": [0.47, -0.47], "Hg": [0.03, -0.03], "F2": [0.06, -0.06]}, "with_spin_orbit": {"sizes_of_spin_moments_μB": {"Ag": 0.46}}, "without_it_on_the_same_k_points": {"sizes_of_spin_moments_μB": {"Ag": 0.47}}, "list_of_orders": [{"order": "parallel spins", "energy_meV_per_magnetic_atom": 0}, {"order": "the ground state's order (spins opposed in none of the Ag–Ag pairs at 6.27 Å and all at 7.80 Å)", "energy_meV_per_magnetic_atom": 3.8}, {"order": "spins opposed in 1/3 of the Ag–Ag pairs at 6.27 Å and none at 7.80 Å", "energy_meV_per_magnetic_atom": 19.1}, {"order": "spins opposed in 2/3 of the Ag–Ag pairs at 6.27 Å and none at 7.80 Å", "energy_meV_per_magnetic_atom": 54}]}, "ground_state": {"method": "r²SCAN", "program": "dft", "energy_above_hull_meV_per_atom": 54}, "notes_on_the_results": {"notes": ["By their coarse meshes of k-points, the list's energies can be several meV off.", "The magnetic order is undecided, since the lowest states are too close to rank with confidence. One of them has a net moment of 1.0 μB per formula unit, and the values are for another. Spins are parallel out to 6.27 Å, and opposed in all of the Ag–Ag pairs at 7.80 Å and in all at 10.01 Å. The spins form alternating (001) layers, 7.8 Å apart. With its spins parallel, the net moment is 1.00 μB per formula unit, which counts the spin outside the spheres too.", "This is the lowest state found from six collinear starts. The list's distances and energies, per Ag, are from rougher runs with fewer k-points, on the structure relaxed from parallel spins. With the full k-points, and relaxed only where that promised a gain, this state lies 2.9 meV per Ag below parallel spins. Relaxing this order promised next to no gain, so its structure is the one to which the parallel start relaxed. The list leaves out further states, from +57 up.", "The Ag ions lie on a symmetry axis and, by a rough count from the net moment, may have their d level partly filled, and no run started from a Jahn–Teller distortion that alternates from ion to ion. So r²SCAN could have missed a gap that needs such a distortion, or an order of the orbitals or charges.", "The ground state's Fermi level lies about 0.2 eV below a gap of about 1.0 eV, with 2 holes between them for every 30 atoms."]}}